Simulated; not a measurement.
{"formula": "Hf3O3N2", "space_group": "Cm", "property": "point defect", "of": {"defect": "N vacancy", "site": ["N", "2a", 0.8168, 0, 0.0552]}, "method": {"name": "r²SCAN supercell at one k-point, searched from several starting structures in PBEsol, corrected for its size, and set against HSE06's band edges", "program": "VASP 6.6.1, with our DFT code for the band edges and the permittivity, our DFT code for the search for higher spins, and pydefect 0.10.1 for the correction", "known_error": "Seven anion vacancies' levels were 0.6 eV from measured ones on average; formation energies were 0.5 eV off for Schottky and Frenkel pairs, nearly all in halides, and a like calculation of neutral oxygen vacancies was 0.8 eV off."}, "notes": ["The remaining notes are on the crystal's structure and ground state.", "The gap in r²SCAN is typically 20 to 30% too narrow, by our tests."], "caution": "Some of these results are doubtful; see the notes after them.", "values": {"host_band_gap_eV": 4.55, "stable_charges": [3, 2, 1, 0, -1], "further_charges_may_be_stable": true, "transition_levels": [{"charges": "+3/+2", "above_valence_band_eV": 1.63, "below_conduction_band_eV": 2.91}, {"charges": "+2/+1", "above_valence_band_eV": 2.39, "below_conduction_band_eV": 2.16}, {"charges": "+1/0", "above_valence_band_eV": null, "below_conduction_band_eV": null}, {"charges": "0/-1", "above_valence_band_eV": 4.09, "below_conduction_band_eV": 0.46}], "formation_energy_with_fermi_level_at_valence_band_top_eV": {"+3": -4.37, "+2": -2.74, "+1": -0.35, "0": null, "-1": 7.55}, "formation_energy_with_fermi_level_in_mid_gap_eV": 1.81, "growth_for_these_energies": {"favours_the_defect": "most", "chemical_potentials_from_elements_at_0_K_eV": {"N": -1.79}, "in_equilibrium_with": ["the phases into which the crystal would decompose, in its place", "solid HfO₂ from the Materials Project", "solid Hf₂ON₂ from the Materials Project", "solid HfN from OQMD"]}, "opposite_growth": {"chemical_potentials_from_elements_at_0_K_eV": {"N": -1.03}, "in_equilibrium_with": ["the phases into which the crystal would decompose, in its place", "N₂ gas at 1000 K and 1 bar"], "adds_to_formation_energy_eV": 0.76}, "unpaired_electrons": {"+3": 0, "+2": 1, "+1": 0, "0": null, "-1": null}, "capture_of_a_carrier": {"charge_before": 1, "captures": "hole", "zero_phonon_line_eV": 2.39, "relaxation_energy_eV": null, "mean_phonon_energy_meV": null, "huang_rhys_factor": null, "classical_barrier_to_nonradiative_capture_eV": null, "emission_peak_if_radiative_eV": null, "emission_width_at_300_K_eV": null}}, "structure": {"cell": {"a": 10.568, "b": 3.988, "c": 10.609, "beta": 90.64}, "sites": [["Hf", "2a", 0, 0, 0], ["Hf", "2a", 0.0063, 0, 0.3844], ["Hf", "2a", 0.055, 0, 0.6908], ["Hf", "2a", 0.6798, 0, 0.1912], ["Hf", "2a", 0.7188, 0, 0.4992], ["Hf", "2a", 0.7263, 0, 0.8844], ["O", "2a", 0.1095, 0, 0.1823], ["O", "2a", 0.5532, 0, 0.0202], ["O", "2a", 0.6149, 0, 0.6883], ["O", "2a", 0.8179, 0, 0.3276], ["O", "2a", 0.9054, 0, 0.8198], ["O", "2a", 0.9073, 0, 0.5551], ["N", "2a", 0.1588, 0, 0.8652], ["N", "2a", 0.1623, 0, 0.5205], ["N", "2a", 0.5637, 0, 0.3606], ["N", "2a", 0.8168, 0, 0.0552]], "relaxed_in": "r²SCAN", "starting_structure": "a calculated one from the Alexandria database"}, "ground_state": {"method": "r²SCAN", "program": "our DFT code", "energy_above_hull_meV_per_atom": 58, "magnetic_order": "none"}, "notes_on_the_results": {"notes": ["Charges from +3 to −1 were calculated, in a supercell of 80 atoms whose images lie 10.6 Å apart. There, at one mean-value k-point, away from Γ, VASP relaxed twelve defect structures with PBEsol, and then, with r²SCAN, the best at each charge that the defect held. A relaxation stops, often at its first step in the second functional, once it is predicted to gain under 4 meV more in the first or 8 meV in the second, and that gain is counted. One that runs out of steps may have up to 50 meV left. The size correction (after Kumagai and Oba) uses a static permittivity of 13 to 22 by axis. Of three sites it is on the one that is lowest at a charge of +3, by 0.45 and 0.59 eV in PBEsol. Its other charges were started only there, and on another site its levels may differ. Of the four sites that N has, only three were calculated.", "Aligned by the mean electrostatic potential, HSE06's valence-band top lies 0.50 eV below r²SCAN's, and its conduction-band bottom 0.33 eV above r²SCAN's, whose gap is 3.72 eV with the supercell's settings. These values leave out spin–orbit coupling, which narrows the ground state's gap by 0.02 eV. Unless it is said below, a deep level stays put while those edges move, so its depth changes by that edge's shift.", "At a charge of +3, its 3 nearest Hf (at first 2.03 to 2.06 Å away) move about 0.3 Å outwards. At a charge of +2, with one unpaired electron and 67% of the atoms' spin on three Hf, its 3 nearest Hf (at first 2.03 to 2.06 Å away) move about 0.2 Å outwards. At a charge of +1, its 3 nearest Hf (at first 2.03 to 2.06 Å away) move about 0.1 Å outwards. At a charge of 0, with one unpaired electron and 75% of the atoms' spin on three Hf, its 3 nearest Hf (at first 2.03 to 2.06 Å away) move about 0.05 Å inwards. At a charge of −1, with two unpaired electrons and 82% of the atoms' spin on three Hf, its 3 nearest Hf (at first 2.03 to 2.06 Å away) move by up to 0.2 Å inwards.", "These energies put the crystal 39 meV per atom above its competing phases of other formulas, so it is taken as level with them, which narrows the chemical potentials' range or fixes them.", "Where a closed shell's last filled and first empty orbitals lay close in energy and were at least partly localised, our DFT code relaxed it in r²SCAN both without spin and as a triplet. For the charge of −1, where they lay 0.55 eV apart, the triplet was then relaxed in VASP too, and there it lies 0.07 eV lower than the closed shell, and so takes its place. So the spin at −1 is unsure in r²SCAN. No state with opposed spins and no net moment was sought.", "At a charge of +1 the defect can capture a hole from the valence-band top, which frees 2.39 eV. The energy that the atoms then give to phonons is too sensitive to the small forces that were left on the initial structure, so it isn't given, and nor is what follows from it. Any error in HSE06's gap passes into these energies. The hole is taken from its band's edge, though by this method it first traps itself in this crystal, by perhaps 0.15 eV, which would lower the zero-phonon line by as much.", "With the Fermi level at the valence-band top, O on N's site and a distant vacancy of O together cost 0.9 eV less, so there this vacancy may turn into such a pair. A separate search, for the crystal's doping limits, found this defect lower, with a formation energy at the valence-band top of 7.28 eV at a charge of −1, 11.52 eV at −2, 15.96 eV at −3 and 20.67 eV at −4, though perhaps on another site. So a stable charge or a level may be missing or wrong here.", "N₂ and O₂ are taken as no richer than at 1000 K and 1 bar, and all else is at 0 K. With the Fermi level near enough to the valence-band top its energy is below zero, so it would form until it had pushed the Fermi level back.", "Each charge's spin was chosen at a k-point that splits degenerate levels, and in PBEsol unless another came close there or a triplet was run as above, so a higher one may be the true one. HSE06 often makes so wide a gap too narrow, by a few tenths of an eV or, in the widest, by over 2 eV, so levels may lie further from one edge or both than is given, and one just inside the true gap may be missed. The edges' error also passes into the formation energies of charged states, and of those with a shallow or localised carrier.", "At some charges this defect may be lower with a carrier that traps itself beside it, since such a trap wasn't sought at every charge. So the values that this is likeliest to change aren't given, and the others are for the structures that were found.", "The remaining notes are on the crystal's structure and ground state.", "The crystal lies 58 meV per atom above another structure of this formula, one from our own calculations in space group Cmc2_1."]}, "run_times": {"this_property": ["Our DFT code, r²SCAN single point (16 atoms, 48 k-points): 26 s on 4 vCPUs (Intel Xeon).", "Our DFT code, HSE06 single point with band energies (16 atoms, 24 k-points, bands at 5 k-points): 3.0 min on 16 vCPUs (Intel Xeon).", "Our DFT code, r²SCAN single point with band energies (16 atoms, 96 k-points, bands at 4 k-points): 47 s on 4 vCPUs (Intel Xeon).", "Our DFT code, r²SCAN DFPT Γ-point phonons, permittivity and Born charges with their ground state (16 atoms, 48 k-points, further k-points of its own for the field's response): 94 s on 16 vCPUs (Intel Xeon).", "pydefect, finite-size charge corrections, 18 runs: 2 to 4 s each on 4 vCPUs, summing to 42 s.", "Our DFT code, r²SCAN relaxation of a supercell's atoms, to compare its spins, 2 runs (79 atoms, 1 k-point): 11 min (2 steps) and 17 min (spin-polarised, 6 steps) on 4 vCPUs (Intel Xeon).", "Its runs, timed or not, include those on the perfect crystal, and any on an element, but not those behind its hull of competing phases."]}}